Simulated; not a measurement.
{"formula": "(NH4)2Mg3(HPO4)4·8H2O", "space_group": "P-1", "property": "orbital make-up of the electronic states", "method": {"name": "r²SCAN+rVV10, with Löwdin's projections of the states", "program": "our DFT code", "known_error": "In our tests on 61 crystals, our DFT code and VASP agreed within 0.05 eV on a centre and 1 point on a share nine times in ten, but another choice of orbitals often changes a share by 10 to 60% of itself, and typically moves a centre by 0.1 eV, or by 0.3 for an early metal's d and 0.7 for a metal's p."}, "notes": ["Our DFT code projects the states on free atoms' orbitals, made orthogonal by Löwdin's method, and our own script averages over energy, so counts and shares are approximate.", "A shell's centre is the mean energy of the middle 80% of its filled states, over all its element's atoms, and its marks are the means around their 10% and 90% points. Its count includes its share of the bonds, so a formally empty shell has one too.", "What a shell has below the lowest energy that is counted, as in the 2s bands of N, O and F, is left out, so its count can be short.", "Energies are from the valence-band top, and states are counted down to −12 eV. A shell may have gaps between its marks, so its centre is a mean and needn't be a level. Weight in a distant band can pull a mark far out, and the centre too.", "The shares of the highest filled and the lowest empty state are means over any states that are degenerate with them. Those within 0.3 eV can differ, since a flatter band nearby can outweigh that state.", "The remaining notes are on the crystal's structure and ground state.", "The gap in r²SCAN+rVV10 is typically 20 to 30% too narrow, by our tests."], "caution": "Some of these results are doubtful; see the notes after them.", "structure": {"cell": {"a": 6.658, "b": 7.552, "c": 10.673, "alpha": 105.26, "beta": 96.99, "gamma": 98.3}, "sites": [["N", "2i", 0.3149, 0.5292, 0.2099], ["H", "2i", 0.0154, 0.7774, 0.7222], ["H", "2i", 0.1014, 0.8207, 0.4134], ["H", "2i", 0.1522, 0.3782, 0.7309], ["H", "2i", 0.1841, 0.2691, 0.9093], ["H", "2i", 0.1786, 0.4344, 0.18], ["H", "2i", 0.2665, 0.0511, 0.2342], ["H", "2i", 0.2883, 0.8795, 0.1166], ["H", "2i", 0.2995, 0.9645, 0.4167], ["H", "2i", 0.3025, 0.6335, 0.2918], ["H", "2i", 0.3036, 0.1189, 0.6572], ["H", "2i", 0.3248, 0.0658, 0.7875], ["H", "2i", 0.3425, 0.5863, 0.134], ["H", "2i", 0.3791, 0.2178, 0.9784], ["H", "2i", 0.4312, 0.459, 0.2316], ["Mg", "1a", 0, 0, 0], ["Mg", "2i", 0.3371, 0.7644, 0.5995], ["P", "2i", 0.2021, 0.303, 0.4682], ["P", "2i", 0.2457, 0.6588, 0.871], ["O", "2i", 0.0162, 0.7796, 0.6288], ["O", "2i", 0.0627, 0.7629, 0.8723], ["O", "2i", 0.1467, 0.4412, 0.827], ["O", "2i", 0.1599, 0.2553, 0.5945], ["O", "2i", 0.1971, 0.966, 0.1492], ["O", "2i", 0.2301, 0.1709, 0.9438], ["O", "2i", 0.2531, 0.84, 0.4271], ["O", "2i", 0.2586, 0.5069, 0.4806], ["O", "2i", 0.3548, 0.1892, 0.4038], ["O", "2i", 0.3713, 0.7011, 0.0078], ["O", "2i", 0.3808, 0.0482, 0.7056], ["O", "2i", 0.3762, 0.6926, 0.7695]], "relaxed_in": "r²SCAN+rVV10", "starting_structure": "a measured one from the Crystallography Open Database"}, "values": {"filled_shells": {"N 2p": {"electrons_per_atom": 4.2, "centre_eV": -6.68, "lower_mark_eV": -7.1, "upper_mark_eV": -4.2}, "H 1s": {"electrons_per_atom": 0.4, "centre_eV": -6.76, "lower_mark_eV": -7.9, "upper_mark_eV": -4.4}, "P 3p": {"electrons_per_atom": 1.1, "centre_eV": -4.69, "lower_mark_eV": -7.5, "upper_mark_eV": -2.2}, "O 2p": {"electrons_per_atom": 5.1, "centre_eV": -2.91, "lower_mark_eV": -6.9, "upper_mark_eV": -0.5}}, "shares_within_0.3_eV_of_the_valence_band_top_percent": {"O 2p": 98, "the rest": 1}, "shares_within_0.3_eV_of_the_conduction_band_bottom_percent": {"H 1s": 40, "O 2p": 2, "the rest": 57}, "shares_of_the_highest_filled_state_percent": {"O 2p": 98, "the rest": 1}, "shares_of_the_lowest_empty_state_percent": {"H 1s": 40, "O 2p": 1, "the rest": 59}}, "ground_state": {"method": "r²SCAN+rVV10", "program": "our DFT code", "energy_above_hull_meV_per_atom": 0, "magnetic_order": "none"}, "notes_on_the_results": {"notes": ["The rest of the states lies in shells that aren't named, such as most elements' outer s, or in no orbital, as between the atoms. At the conduction-band bottom it is so large that the named shells are a poor description. Most metals' empty p shells aren't projected on, so their neighbours' counts and shares take in part of that weight."]}, "run_times": {"this_property": ["Our DFT code, r²SCAN+rVV10 single point with density of states (61 atoms, 48 k-points, 432-point k-mesh for the density of states): 2.8 min on 16 vCPUs (AMD EPYC)."]}}